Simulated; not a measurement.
{"formula": "Pt0.952Nb0.048Se2", "space_group": "P-3m1", "property": "random alloy", "of": {"alloy": "Pt1-xNbxSe2", "x": 0.048}, "method": {"name": "r²SCAN+rVV10 on a special quasirandom cell of 63 atoms, at 0 K and without the entropy of mixing", "program": "The DFT code, and icet 4.0 for the arrangement", "known_error": "We have no test on such alloys, and in our tests on eight alloys of two metals, the mixing energy missed the measured or fitted one by 17 meV per atom on average, and by 48 in Cu–Au."}, "notes": ["In our tests two codes' mixing energies differed by up to 1.3 meV per atom, which here would be 0.09 eV in the interaction parameter.", "Neither end member was found to have moments, and the cell was calculated without spin.", "The cell holds a single Nb atom, so it shows an isolated impurity and no clusters.", "The distances are means over each shared site's 6 nearest atoms.", "The formation energy is relative to fcc Pt, bcc Nb and trigonal Se."], "structure": {"cell": {"a": 3.71, "c": 5.418}, "sites": [[{"Pt": 0.952, "Nb": 0.048}, "1a", 0, 0, 0], ["Se", "2d", "1/3", "2/3", 0.2445]], "relaxed_in": "r²SCAN+rVV10", "starting_structure": "one between the relaxed PtSe2 and NbSe2, both begun in the structure of PtSe2, which is a measured one from the Crystallography Open Database"}, "values": {"mixing_energy_meV_per_atom": 17.4, "interaction_parameter_eV_per_shared_site": 1.154, "formation_energy_eV_per_atom": -0.45, "density_g_per_cm3": 8.96, "volume_Å3_per_atom": 21.52, "volume_above_vegards_law_percent": 1.4, "mean_nearest_neighbour_distances_Å": {"Pt–Se": 2.52, "Nb–Se": 2.62}}, "ground_state": {"method": "r²SCAN+rVV10", "program": "dft", "energy_above_hull_meV_per_atom": 20}, "notes_on_the_results": {"notes": ["NbSe2 keeps this space group, but differs much from PtSe2 in its atoms' places or its cell's shape, and the mixing energy and Vegard's law are taken from that form.", "The mixing energy takes the end members on the cell's own k-points, and would be 17.5 meV per atom with them on their usual meshes. In our tests on small cells of metals, the k-points left errors of up to 4 meV per atom in the mixing energy.", "The structure is the supercell's average, in PtSe2's symmetry, and the atoms lie up to 0.46 Å from its sites. A learned potential took the relaxation's first steps, and DFT finished it."]}, "run_times": {"this_property": ["r²SCAN+rVV10 single point, 4 runs (3 atoms): from 4 s (700 k-points, light settings) to 6 s (700 k-points, spin-polarised, light settings) on 4 vCPUs, summing to 21 s.", "r²SCAN+rVV10 single point (3 atoms, 1,680 k-points): 15 s on 16 vCPUs (AMD EPYC).", "r²SCAN+rVV10 relaxation, 3 runs (3 atoms): from 8 s (288 k-points, 8 steps) to 38 s (3,888 k-points, 6 steps) on 4 vCPUs (Intel Xeon), summing to 65 s.", "r²SCAN+rVV10 single point with band energies, 3 runs (3 atoms, 864 k-points): from 6 s (bands at 14 k-points) to 18 s (bands at 1,251 k-points) on 4 vCPUs, summing to 34 s.", "r²SCAN+rVV10 single point with density of states (3 atoms, 2,673 k-points): 13 s on 4 vCPUs (Intel Xeon 6975P-C).", "r²SCAN+rVV10+SOC single point with density of states (3 atoms, 2,673 k-points): 25 s on 4 vCPUs (Intel Xeon 6975P-C).", "r²SCAN+rVV10+SOC single point with band energies (3 atoms, 2,673 k-points, bands at 11 k-points): 55 s on 4 vCPUs (Intel Xeon Platinum 8259CL).", "The learned potential PET-MAD, first guess at the structure, which DFT may not use (3 atoms): 11 s on 4 vCPUs (AMD EPYC).", "r²SCAN+rVV10 single point, 7 runs: from 6 s (3 atoms, 196 k-points, spin-polarised) to 10 s (6 atoms, 288 k-points, spin-polarised, light settings) on 4 vCPUs, summing to 53 s.", "r²SCAN+rVV10 single point, 4 runs: from 5 s (6 atoms, 288 k-points, spin-polarised, light settings) to 3.9 min (63 atoms, 80 k-points) on 16 vCPUs (AMD EPYC), summing to 4.3 min.", "r²SCAN+rVV10 relaxation, 6 runs: from 10 s (3 atoms, 648 k-points, spin-polarised, 7 steps) to 4.8 min (63 atoms, 48 k-points, 8 steps) on 16 vCPUs (AMD EPYC), summing to 5.9 min.", "r²SCAN+rVV10 relaxation, 3 runs (3 atoms): from 9 s (243 k-points, 6 steps) to 15 s (240 k-points, spin-polarised, 8 steps) on 4 vCPUs, summing to 39 s.", "r²SCAN+rVV10 single point with band energies (3 atoms, 847 k-points, bands at 348 k-points): 9 s on 4 vCPUs (Intel Xeon).", "The learned potential PET-MAD, relaxations of the shaken end members, with the choice of their supercell (63 atoms): 38 s on 4 vCPUs (AMD EPYC).", "icet and the learned potential PET-MAD, search for a special quasirandom structure, and its relaxation to start DFT from (63 atoms): 76 s on 4 vCPUs (AMD EPYC).", "Together these used 3.3 vCPU-hours.", "Of these, the runs added for a random alloy's supercell (methods run: r²SCAN+rVV10, a learned potential) used 3.2 vCPU-hours.", "A calculation may also rest on runs that weren't added for it.", "Its runs, timed or not, include those on its pure end members."]}}